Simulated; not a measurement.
{"fragment": "H", "formula": "H", "covered_by": "(EtCp)*, 3 in the cell, or 1.7 a nm²", "abbreviations": {"EtCp": "ethylcyclopentadienyl, C7H9"}, "face": "Rh(211)", "about": "Part of a network of reactions for the thermal atomic layer deposition of Rh on itself. The slab was cut from the crystal at rev-vdW-DF2's lattice (a = 3.811 Å), and is 8.4 Å thick, with its lowest 50% of atoms held. It has (111) terraces three atoms wide, between (100) steps. In rev-vdW-DF2's tests of this slab with Cl, CO and an adatom, a finer k-mesh than the energies' moved an energy of adsorption by up to 0.02 eV (1.3%), a wider cell (where the site was the same) by 0.006 eV (0.4%), and more held layers by 0.03 eV (1.7%), where the percentages are of those energies' mean size. The clean slab has no moment in rev-vdW-DF2, but r²SCAN+rVV10 has a magnetic state that is 2 meV an atom lower, which isn't used.", "method": "Plane-wave PAW DFT in our DFT code. rev-vdW-DF2 made the structures and vibrations, from starts that learned potentials proposed, and r²SCAN+rVV10, optB88-vdW and RPBE are single points on those structures. optB88-vdW is close kin to rev-vdW-DF2, so their agreement shows little. RPBE has no dispersion, so it binds large fragments too weakly, to the slab and to each other. A star marks what is adsorbed. Energies are electronic, with no zero-point energy unless they say so. PET-MAD ran with D3 dispersion. The slab is Rh120, with its lowest 60 atoms held, in a cell of 1.78 nm² by 25 Å, with a dipole correction. Its k-mesh is 2×2 shifted for structures and 2×2 shifted for energies, which are extrapolated from a Gaussian smearing of 0.2 eV. Each energy had a search for lower electronic states. rev-vdW-DF2's also tested for a magnet, and the other methods have spin only where it found one. In a bond or a structure the slab's atoms are marked (s) and the layer's (l), and z is from the slab's highest atom under the layer alone. Atoms count as bonded within 1.22 times the sum of their covalent radii plus 0.1 Å, and hollows of different stacking aren't told apart. Wavenumbers are with the slab held still, so by the reduced mass the stretch of a bond to one of its atoms is too low, by up to about half where that atom is much the lighter. The layer is held still too, so the stretch of a heavy atom's bond to one of its light atoms can be several times too low. The layer's copies are spectators, and whatever the equation names is added to them. Every structure has that same count, which stay whole on the slab but are arranged anew, and its energy is taken against the layer alone, as its own search arranged it, which needn't be the lowest way. What is added can squeeze the spectators into the rest of a small cell, which can cost more than on a wide face at this coverage. Only a metal atom that is added, bare or in a complex, may bond to spectators, and not if one of its ligands is their like. Any other bond to one counts as another species, and so as another step. Whether such a layer would form, or last at a process's temperature, isn't tested here.", "the_layer_alone_in_rev-vdW-DF2": {"copies_by_their_bonds": {"C to 1 Rh (×5)": 3}}, "known_errors": ["Against 9 binding energies of H, O and small molecules on Ru, Rh and Ir, derived from measurements, the mean absolute error was 0.33 eV (29% of the mean size) in rev-vdW-DF2, 0.49 (43%) in r²SCAN+rVV10, 0.33 (29%) in optB88-vdW and 0.29 (25%) in RPBE. In rev-vdW-DF2, all of them were too strong. RPBE's error is mostly that of NH₃ and two alkanes, which it binds too weakly or not at all. In rev-vdW-DF2, 7 differences between them of over 0.2 eV (0.61 on average) were 25% off, and 100% had the right sign. So rev-vdW-DF2 missed our pass mark (0.2 eV and 25%, with differences under 50% off and 85% right in sign). Trends between faces are barely tested. No measured case had a halogen, a precursor or a large ligand, or was on Mo or a compound.", "That check is of clean faces. Among spectators only two values were checked, water's binding among O on Ru and CO's barrier to burning among O on Rh (with 0.44 of a layer, against the measured 0.5), and the mean absolute error was 0.18 eV (20% of the mean size) in rev-vdW-DF2, 0.33 (37%) in r²SCAN+rVV10, 0.18 (21%) in optB88-vdW and 0.27 (30%) in RPBE. These are too few for a pass.", "A lower arrangement may exist. A fragment that is no step's reactant has seldom had such a start.", "Of 161 random states and tops on covered faces, a search twice as long from another seed found one lower by over 0.1 eV for 29 (18%), by 1.12 eV at most, and only a higher one for 25. It found one for 1 of the 2 that had none.", "In 14 random cases with no spin in the narrower cells, VASP's r²SCAN+rVV10 gave the saddles' heights over their two ends within 0.008 eV of this program's on average (1.0% of their mean size), and 0.04 eV at worst."], "search": "The learned potential PET-MAD relaxed 66 starts, and then 32 changes to the lowest. Some were set aside, as it bonded to a spectator (3 starts). Another learned potential relaxed the lowest again. DFT relaxed 4 of the proposed structures.", "reaction": "0.5 H2(g) → H*", "its_energy_eV": {"covered": {"rev-vdW-DF2": -0.5, "r²SCAN+rVV10": -0.62, "optB88-vdW": -0.45, "RPBE": -0.34, "range": "0.28 eV, 59% of their mean size (0.17 eV without RPBE)", "signs": "agree"}, "clean": {"rev-vdW-DF2": -0.56, "r²SCAN+rVV10": -0.68, "optB88-vdW": -0.52, "RPBE": -0.43}}, "rise_from_the_clean_face_eV": {"rev-vdW-DF2": 0.06, "r²SCAN+rVV10": 0.06, "optB88-vdW": 0.07, "RPBE": 0.09, "range": "0.03 eV, of values near zero (0.01 eV without RPBE)", "signs": "agree"}, "in_rev-vdW-DF2": {"bonded": "H to 2 Rh", "bonded_on_the_clean_face": "H to 2 Rh", "bonds_to_the_slab_Å": {"H1–Rh(s)": [1.75, 1.75]}, "bader_charge_e": -0.16, "work_function_eV": {"the_layer_alone": 3.95, "with_it": 3.94}, "wavenumbers_cm-1": "397 1072 1293", "to_the_nearest_spectators_Å": ["H1–C(l) 2.68", "H1–H(l) 3.00", "H1–H(l) 5.42"], "structure_Å": "H1 0.00 0.00 0.76; Rh(s) -1.05 1.22 0.06; Rh(s) -0.50 -1.47 -0.06; C(l) -1.18 1.97 2.14; H(l) 2.07 2.01 1.59; H(l) 4.79 -2.16 2.07"}, "notes": ["Some of the clean face's values are from a cell of another width."], "run_times": ["a search for a fragment's layers with the learned potential PET-MAD (280 atoms): 9,642 s on 16 vCPUs (AMD EPYC).", "anneals by molecular dynamics, and relaxations with a learned potential, and not DFT (168 atoms): 119 s on one shared H100.", "relaxations with a learned potential, and not DFT, 2 runs (168 to 169 atoms): 2 s each on one shared H100.", "rev-vdW-DF2 relaxation of a slab in our DFT code, 9 runs (168 to 169 atoms): 377 to 1,302 s each on 16 vCPUs (AMD EPYC, Intel Xeon).", "rev-vdW-DF2 single point on a slab in our DFT code, with a search for lower electronic states, 5 runs (168 to 169 atoms): 90 to 859 s each on 16 vCPUs (AMD EPYC).", "a search for a fragment's poses with the learned potential PET-MAD (121 atoms): 96 s on 16 vCPUs (AMD EPYC).", "a search for a fragment's poses among spectators with the learned potential PET-MAD (169 atoms): 404 s on 16 vCPUs (AMD EPYC).", "r²SCAN+rVV10 single point on a slab in our DFT code, with a search for lower electronic states, 2 runs (168 to 169 atoms): 289 to 410 s each on 16 vCPUs (AMD EPYC, Intel Xeon).", "optB88-vdW single point on a slab in our DFT code, with a search for lower electronic states, 2 runs (168 to 169 atoms): 116 to 128 s each on 16 vCPUs (AMD EPYC, Intel Xeon).", "RPBE single point on a slab in our DFT code, with a search for lower electronic states, 2 runs (168 to 169 atoms): 163 to 364 s each on 16 vCPUs (Intel Xeon).", "rev-vdW-DF2 force constants of an adsorbate by finite differences in our DFT code (169 atoms): 370 s on 16 vCPUs (AMD EPYC)."]}